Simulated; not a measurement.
{"material": "amorphous Ge₂₇Si₂₂Sb₁₂Se₃₉", "nominal_atomic_percent": {"Ge": 27.0, "Sb": 12.0, "Se": 39.0, "Si": 22.0}, "how_its_cells_were_made": "A learned potential (a NEP) cooled 6 melts of about 100 atoms (starting temperature 1200 K) at 0.7 K/ps, under 0.3 GPa, and another, PET-MAD, annealed them. VASP, in r²SCAN+rVV10 without spin, then relaxed each glass's atoms and volume at 0 K. The melts were cooled under a load, which was chosen to bring six trial glasses near their measured densities. So fast a quench leaves more disorder than a real glass has, and the composition may really crystallise or unmix.", "cell": "Number 3 of 6. One cell's values scatter about the glass's.", "atoms_in_the_cell": {"Ge": 27, "Sb": 12, "Se": 39, "Si": 22}, "structure": {"method": "A learned potential's quench, last relaxed in r²SCAN+rVV10 by our DFT code.", "cubic_cell_side_angstrom": 13.973, "positions_angstrom": {"Ge": [[13.23, 9.94, 9.55], [12.64, 8.14, 2.41], [13.88, 4.87, 5.7], [8.46, 8.3, 0.37], [13.84, 2.41, 6.35], [13.08, 0.29, 2.75], [10.27, 7.58, 10.77], [11.61, 8.85, 7.94], [8.69, 2.3, 7.3], [12.02, 13.6, 5.0], [8.33, 3.23, 11.16], [9.0, 13.45, 12.34], [7.56, 1.14, 2.01], [6.25, 4.08, 4.09], [7.62, 9.41, 6.74], [0.21, 4.26, 11.06], [9.2, 8.68, 8.8], [9.75, 10.42, 0.41], [7.51, 6.84, 8.77], [0.12, 2.64, 2.53], [1.49, 0.54, 5.74], [2.0, 2.76, 12.27], [8.56, 3.47, 4.96], [2.59, 2.38, 2.77], [11.84, 4.37, 12.07], [4.98, 9.36, 8.49], [11.1, 5.39, 9.9]], "Sb": [[0.8, 6.52, 9.77], [12.92, 4.99, 3.16], [5.76, 7.39, 6.89], [2.37, 6.01, 5.7], [1.53, 5.96, 2.42], [3.11, 5.35, 8.52], [2.88, 2.54, 9.12], [8.82, 4.56, 8.87], [3.66, 3.6, 4.9], [0.04, 2.36, 9.06], [12.63, 6.27, 7.85], [11.75, 12.35, 9.08]], "Se": [[13.94, 2.88, 0.1], [2.95, 7.43, 12.56], [4.94, 10.68, 11.91], [4.65, 11.93, 1.61], [4.46, 0.81, 13.81], [8.27, 10.53, 10.25], [9.52, 5.73, 5.31], [0.26, 13.68, 12.13], [13.05, 7.49, 12.99], [7.46, 10.87, 3.29], [8.23, 12.16, 0.36], [6.08, 8.5, 0.71], [2.03, 10.71, 5.93], [4.23, 9.08, 3.97], [6.46, 7.21, 11.13], [9.61, 6.76, 1.82], [6.03, 0.33, 4.44], [11.57, 0.11, 0.89], [6.26, 2.64, 7.51], [2.71, 9.29, 9.22], [1.23, 8.58, 1.8], [11.35, 1.93, 11.58], [8.3, 1.63, 13.6], [11.6, 1.86, 5.76], [11.5, 10.5, 2.29], [9.8, 12.73, 4.68], [6.25, 6.42, 3.59], [13.47, 8.44, 4.78], [1.85, 12.85, 9.18], [9.43, 2.55, 2.93], [5.85, 3.26, 11.3], [1.34, 10.52, 12.55], [0.98, 12.88, 2.15], [8.6, 4.89, 13.03], [3.32, 4.42, 13.57], [6.22, 3.39, 1.71], [5.96, 12.99, 8.03], [6.75, 13.58, 11.22], [11.36, 10.89, 12.68]], "Si": [[1.18, 12.52, 7.01], [5.62, 9.99, 2.38], [12.88, 12.06, 6.72], [12.17, 9.95, 5.88], [3.29, 1.7, 6.7], [13.81, 13.8, 9.85], [6.26, 1.39, 12.47], [10.48, 10.53, 4.4], [12.0, 9.02, 11.52], [8.55, 6.99, 12.29], [8.46, 7.01, 3.76], [4.18, 11.03, 5.2], [3.06, 9.46, 11.46], [1.1, 8.44, 13.46], [5.77, 10.99, 6.92], [5.39, 0.72, 6.63], [6.28, 9.51, 10.48], [12.73, 1.12, 13.16], [4.34, 12.84, 3.71], [2.35, 0.11, 3.54], [4.1, 2.78, 0.93], [8.5, 9.25, 4.54]]}}, "density": {"method": "The volume that VASP's r²SCAN+rVV10 gave after the learned potential's quench.", "known_error": "It was about 4% under the measured density in 32 chalcogenide glasses and films.", "g_per_cm3": 4.33}, "thermal_conductivity": {"method": "Calculated by the harmonic theory of Allen and Feldman, in r²SCAN+rVV10 without spin, by our plane-wave PAW DFT code. That relaxed the cell's atoms again at its volume, to 0.003 eV/Å, and found its force constants by perturbation theory, at 300 eV and Γ. They were interpolated to 4×4×4 wavevectors. The long-ranged forces of the Born charges are left out in this cell, where the filled and empty levels at that k-point, which may be a defect's, lie within 0.5 eV, and the levels there are smeared by 0.05 eV. A mode's diffusivity sums its couplings to the others by the heat flux, and we gave that sum's delta function a Gaussian's standard deviation of 0.49 meV, which is four spacings of the lower half of the modes. The modes have Bose–Einstein statistics, and the structure is frozen at every temperature. Anharmonicity, the long free paths of sound waves, any electrons' heat and a film's interfaces are left out.", "known_error": "It usually reads low, and it failed its check on changes. For about 35 chalcogenide glasses and films at room temperature, it gave a median of about 0.75 of the measured value, and 0.6 to 1.15 for eight in ten. Most bulk selenides read about 0.7, as did Ge₂Sb₂Te₅, the best-measured film, while one laboratory's films and two Te-rich glasses mostly read high. It followed the changes among bulk Ge–Ga–Se glasses, but among like tellurides it did worse than assuming none. Other temperatures are unchecked, and many such glasses soften or crystallise below 600 K.", "at_300_k_w_per_m_k": 0.192, "along_x_y_and_z_at_300_k_w_per_m_k": [0.183, 0.182, 0.212], "by_temperature_w_per_m_k": {"100 K": 0.169, "150 K": 0.182, "200 K": 0.187, "250 K": 0.19, "300 K": 0.192, "400 K": 0.194, "500 K": 0.195, "600 K": 0.195}}, "run_times": ["r²SCAN+rVV10 relaxation, perturbation theory and Allen–Feldman sums in our DFT code (100 atoms): 758 s on 16 vCPUs (AMD EPYC)."]}